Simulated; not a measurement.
{"formula": "Pt2TiS6", "space_group": "C2/m", "property": "phonon spectrum", "method": {"name": "harmonic phonons by finite displacements in r²SCAN+rVV10", "program": "Our DFT code for the forces and phonopy 4.13 for the interpolation, with our own scripts for the force constants and sums", "known_error": "In our tests of r²SCAN, 11 of 136 crystals with a measured structure had an imaginary mode, and in 7 crystals whose lowest mode was at 20i to 73i cm⁻¹, VASP's lay within 9 cm⁻¹ of it."}, "notes": ["The force constants are from frozen waves at 6 distinct wavevectors, on a superlattice that is at least 6 Å across.", "The LO–TO splitting is from Born charges and ε∞ found by perturbation theory in our DFT code with r²SCAN.", "The optical frequencies at Γ are without the shift of the longitudinal modes.", "The zone's boundary is listed only where a wave doubles the cell.", "The dispersion's lines are in the reciprocal axes of the conventional cell, and run from Γ up to the wave that doubles the primitive cell. A point with * is interpolated, which is least sure for the lowest branches, and can make a real mode imaginary. At ζ = 0 the longitudinal modes have their shift for that direction. On a superlattice under 10 Å across, a low mode with * can be off by half or more, as one was in our test of HfVGe.", "A negative frequency is an imaginary one.", "Wavevectors q are in the reciprocal axes of the conventional cell.", "The values leave out spin–orbit coupling."], "caution": "Some of these results are doubtful; see the notes after them.", "structure": {"cell": {"a": 11.653, "b": 3.495, "c": 9.791, "beta": 116.66}, "sites": [["Pt", "4i", 0.3363, 0, 0.6705], ["Ti", "2a", 0, 0, 0], ["S", "4i", 0.0065, 0, 0.2525], ["S", "4i", 0.3187, 0, 0.4195], ["S", "4i", 0.3371, 0, 0.9175]], "relaxed_in": "r²SCAN+rVV10", "starting_structure": "a calculated one from the Alexandria database"}, "values": {"has_imaginary_modes": true, "most_imaginary_frequency_cm-1": -170, "most_imaginary_at": "q = (1/2, 1/2, 1/2)", "highest_frequency_cm-1": 367, "optical_frequencies_at_gamma_cm-1": [-129, -110, 86, 94, 100, 101, 150, 234, 268, 271, 276, 294, 299, 301, 310, 313, 314, 317, 324, 333, 333, 351, 353, 359], "highest_longitudinal_frequency_at_gamma_cm-1": 367, "frequencies_at_zone_boundary_cm-1": {"q = (1/2, 1/2, 1/2)": [-170, 75, 96, 98, 112, 130, 171, 179, 182, 256, 263, 267, 271, 278, 288, 293, 295, 307, 314, 319, 321, 323, 325, 336, 350, 353, 354], "q = (1/2, 1/2, 0)": [-169, 74, 98, 101, 111, 130, 172, 179, 182, 256, 263, 264, 273, 277, 290, 293, 295, 310, 312, 317, 320, 322, 325, 334, 351, 353, 355], "q = (1, 0, 1/2)": [-129, -107, 22, 22, 45, 83, 95, 101, 101, 149, 233, 265, 272, 278, 292, 298, 298, 312, 314, 316, 319, 324, 329, 332, 351, 352, 363], "q = (0, 0, 1/2)": [-127, -25, 35, 38, 43, 64, 68, 110, 114, 142, 233, 258, 288, 295, 295, 298, 306, 309, 312, 318, 319, 326, 333, 342, 352, 352, 361], "q = (1, 0, 0)": [-127, -47, 41, 48, 57, 65, 67, 111, 112, 138, 232, 255, 290, 293, 295, 296, 300, 311, 315, 316, 317, 329, 333, 335, 349, 352, 356]}, "dispersion_cm-1": {"(ζ, 0, 0)": {"ζ = 0": [-129, -70, 0, 0, 0, 86, 94, 100, 103, 150, 234, 268, 276, 290, 294, 299, 301, 310, 313, 315, 317, 324, 333, 340, 353, 359, 361], "ζ = 1/2*": [-128, -61, 26, 29, 45, 70, 81, 108, 112, 145, 233, 259, 286, 289, 294, 298, 303, 310, 314, 318, 319, 322, 331, 340, 352, 354, 358], "ζ = 1": [-127, -47, 41, 48, 57, 65, 67, 111, 112, 138, 232, 255, 290, 293, 295, 296, 300, 311, 315, 316, 317, 329, 333, 335, 349, 352, 356]}, "(0, ζ, 0)": {"ζ = 0": [-110, -53, 0, 0, 0, 86, 100, 101, 150, 202, 234, 268, 271, 276, 296, 299, 301, 313, 314, 317, 324, 325, 333, 333, 351, 353, 359], "ζ = 1/2*": [-169, 76, 94, 104, 111, 130, 173, 177, 184, 257, 263, 265, 273, 275, 289, 293, 293, 310, 313, 317, 321, 322, 325, 335, 349, 354, 355], "ζ = 1": [-127, -47, 41, 48, 57, 65, 67, 111, 112, 138, 232, 255, 290, 293, 295, 296, 300, 311, 315, 316, 317, 329, 333, 335, 349, 352, 356]}, "(0, 0, ζ)": {"ζ = 0": [-129, -19, 0, 0, 0, 86, 94, 100, 108, 150, 234, 268, 276, 294, 299, 300, 301, 310, 313, 314, 317, 324, 333, 342, 353, 357, 366], "ζ = 1/4*": [-128, -21, 13, 25, 42, 67, 79, 107, 115, 145, 233, 261, 284, 294, 297, 298, 306, 309, 313, 315, 318, 324, 332, 345, 352, 354, 364], "ζ = 1/2": [-127, -25, 35, 38, 43, 64, 68, 110, 114, 142, 233, 258, 288, 295, 295, 298, 306, 309, 312, 318, 319, 326, 333, 342, 352, 352, 361]}}, "density_of_states": {"bin_width_cm-1": 20, "percent_of_modes": [0, 1, 3, 3, 4, 6, 4, 3, 3, 2, 0, 1, 4, 8, 11, 16, 13, 11, 0], "percent_imaginary": 4.5}, "mean_frequency_cm-1": null, "zero_point_energy_meV_per_atom": null, "vibrational_entropy_J_per_K_mol_atoms": null, "isochoric_heat_capacity_J_per_K_mol_atoms": null}, "ground_state": {"method": "r²SCAN+rVV10", "program": "our DFT code", "energy_above_hull_meV_per_atom": 49, "magnetic_order": "none"}, "notes_on_the_results": {"notes": ["There are imaginary modes at 6 of the 6 wavevectors that were calculated. The lowest calculated mode is 170i cm⁻¹ at q = (1/2, 1/2, 1/2). It has 86% of its kinetic energy on Ti and 13% on S. Ti moves furthest. So the crystal would distort at 0 K, unless zero-point motion prevents it. Heat can make such a structure stable, which harmonic phonons can't show.", "The sums over the modes don't count as values, since they need every mode to be real. With every imaginary mode, which is 4.5% of all, taken as a real one of the same size, the sums over the zone give a mean frequency of 239 cm⁻¹, a zero-point energy of 44.5 meV per atom, and at 298 K an entropy of 26.4 and a heat capacity of 22.0 J/(K·mol of atoms).", "The remaining notes are on the crystal's structure and ground state.", "At its size, the gap in r²SCAN+rVV10 is typically 20 to 40% too narrow, by our tests, and can be under half the real one."]}, "run_times": {"this_property": ["Our DFT code, r²SCAN+rVV10 single point, 81 runs: from 8 s (9 atoms, 288 k-points) to 33 s (18 atoms, 144 k-points) on 16 vCPUs (AMD EPYC), summing to 30 min.", "Our DFT code, r²SCAN DFPT permittivity and Born charges with their ground state (9 atoms, 225 k-points, 900-point k-mesh for the density and further k-points of its own for the field's response): 2.5 min on 16 vCPUs (AMD EPYC).", "phonopy, phonon spectrum and thermal properties from given force constants (9 atoms): 4 s on 4 vCPUs (AMD EPYC).", "phonopy, phonon density of states from given force constants (9 atoms): 2 s on 4 vCPUs (AMD EPYC).", "phonopy, phonon dispersion from given force constants (9 atoms): 1 s on 4 vCPUs (AMD EPYC).", "Together these used 8.6 vCPU-hours."]}}